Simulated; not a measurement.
{"formula": "SrPdPtO6", "space_group": "P312", "property": "infrared spectrum", "method": {"name": "PBEsol+U (U = 2.5 eV on Pt), from the harmonic vibrations at Γ and the Born charges", "program": "dft", "known_error": "In our tests of r²SCAN on 200 measured infrared and Raman lines of 41 crystals, half of the frequencies were within 1.6% and nine in ten within 7%, soft ones worst, but no intensity was compared with a measurement; none of those tests was on a magnet or was in PBEsol+U."}, "notes": ["By symmetry, the optical modes are 3A1, seen in Raman spectra alone; 5A2, seen in infrared spectra alone; and 8E, seen in both Raman and infrared spectra.", "Only a few kinds of bond are examined in naming a mode's motion, so it may also stretch others.", "The lines are at their harmonic, transverse frequencies. Stability away from Γ wasn't calculated. Intensities are areas, averaged over directions and for a mole of the formula as it's written. A relative one has the largest as 100, and is null where symmetry forbids the line. Brackets give the direction of the field that is absorbed. Only the main shares of the kinetic energy are given.", "The remaining notes are on the crystal's structure and ground state.", "With spin–orbit coupling a gap in r²SCAN is usually too narrow, so it needn't be nearer the real one than the gap without.", "The magnetic orders were compared without spin–orbit coupling, which is strong on Pt, and can change which is lowest.", "r²SCAN can choose the wrong magnetic order, or give one to a crystal that really has none."], "caution": "Some of these results are doubtful; see the notes after them.", "structure": {"cell": {"a": 5.203, "c": 5.373}, "sites": [["Sr", "1a", 0, 0, 0], ["Pd", "1d", "1/3", "2/3", 0.5], ["Pt", "1f", "2/3", "1/3", 0.5], ["O", "6l", 0.3747, 0.0034, 0.7018]], "relaxed_in": "r²SCAN", "starting_structure": "a calculated one from the Alexandria database"}, "values": {"infrared_active_lines": 13, "strongest_line_cm-1": null}, "ground_state": {"method": "r²SCAN", "program": "dft", "energy_above_hull_meV_per_atom": 82, "magnetic_order": "antiferromagnetic"}, "notes_on_the_results": {"notes": ["In r²SCAN the gap is under 0.3 eV, so the crystal was relaxed again in PBEsol+U, with a U of 2.5 eV on Pt. These results are for that crystal, and the structure that is given is the one from which it began. The new cell is 1.3% smaller, and its gap on the k-mesh is 0.07 eV. In PBEsol+U the gap is only 0.07 eV, under our limit of 0.1 eV, below which the response to a field may not be converged. So the spectrum's numbers are only as calculated, and none but the number of lines counts as a value.", "The Born charges, as means over directions and each element's atoms, are 2.96 for Sr, 1.37 for Pd, 2.76 for Pt and −1.18 for O. A line's dipole needn't follow from the mean Born charges, since their principal values run from 2.30 to 4.29 for Sr, from 0.91 to 1.60 for Pd, from 1.84 to 3.22 for Pt and from −2.18 to −0.18 for O.", "Spin–orbit coupling closes the gap in r²SCAN, so these values, which leave it out, may be far off.", "The remaining notes are on the crystal's structure and ground state.", "Without a U, the gap in r²SCAN of a compound with moments on an open d shell can be several times too narrow."]}, "run_times": {"this_property": ["PBEsol+U single point, 12 runs (18 atoms, spin-polarised): from 11 s (32 k-points, light settings) to 29 s (48 k-points) on 4 vCPUs (Intel Xeon), summing to 4.2 min.", "PBEsol+U single point (18 atoms, 500 k-points, spin-polarised): 15 s on 16 vCPUs (AMD EPYC).", "PBEsol+U search for the lowest filling of the orbitals, 2 runs (18 atoms, 12 k-points, spin-polarised, light settings): 7 to 10 s each on 4 vCPUs (Intel Xeon).", "PBEsol+U relaxation (18 atoms, 196 k-points, spin-polarised, 5 steps): 34 s on 16 vCPUs (Intel Xeon).", "PBEsol+U single point with band energies, 3 runs (18 atoms, 500 k-points, spin-polarised): from 21 s (bands at 51 k-points) to 65 s (bands at 145 k-points) on 16 vCPUs, summing to 1.9 min.", "PBEsol+U DFPT Γ-point phonons, permittivity and Born charges with their ground state (18 atoms, 196 k-points, 864-point k-mesh for the field's response in a reduced basis, spin-polarised): 17 min on 32 vCPUs (Intel Xeon).", "PBEsol+U DFPT permittivity and Born charges with their ground state (18 atoms, 726 k-points, further k-points of its own for the field's response, spin-polarised): 11 min on 16 vCPUs (Intel Xeon).", "Together these used 13 vCPU-hours."]}}